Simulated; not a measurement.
{"formula": "NaB3H8", "space_group": "Pmn2_1", "property": "large polarons", "method": {"name": "r²SCAN+rVV10, by Fröhlich's model and Feynman's solution of it, from the band masses, the Born charges and the vibrations at Γ, with the response to a field in r²SCAN", "program": "dft", "known_error": "In our tests on six simple semiconductors and halides, the electrons' coupling lay within 20% of the value that follows from measurements in five (listed by Devreese, arXiv:cond-mat/0004497) and was half of it in CuCl (whose measured phonon we took from memory), and holes, edges of d or f bands and compounds of Pb, Bi or Po weren't tested."}, "notes": ["Masses are in electron masses, at the polar phonons' energy from each band edge, and α is the Fröhlich coupling. The model leaves out short-range forces, which can trap a carrier whatever its α.", "Here k is in the reciprocal vectors of the cell that is given.", "The remaining notes are on the crystal's structure and ground state.", "The gap in r²SCAN+rVV10 is typically 20 to 30% too narrow, by our tests."], "caution": "The crystal's structure or ground state is in some doubt; see the notes after the results.", "values": {"electron_frohlich_coupling": 7.62, "electron_polaron_binding_meV": null, "electron_polaron_mass_m_e": null, "hole_frohlich_coupling": null, "hole_polaron_binding_meV": null, "hole_polaron_mass_m_e": null, "mean_longitudinal_polar_phonon_meV": 25}, "structure": {"cell": {"a": 7.587, "b": 5.768, "c": 4.394}, "sites": [["Na", "2a", 0, 0.0698, 0], ["B", "2a", 0, 0.496, 0.3828], ["B", "4b", 0.117, 0.7478, 0.5036], ["H", "2a", 0, 0.3206, 0.5338], ["H", "2a", 0, 0.4669, 0.1116], ["H", "4b", 0.1747, 0.7689, 0.7575], ["H", "4b", 0.1806, 0.5525, 0.4315], ["H", "4b", 0.1845, 0.8719, 0.3156]], "relaxed_in": "r²SCAN+rVV10", "starting_structure": "a measured one from the Crystallography Open Database"}, "ground_state": {"method": "r²SCAN+rVV10", "program": "dft", "energy_above_hull_meV_per_atom": 56, "magnetic_order": "none"}, "notes_on_the_results": {"notes": ["ε∞ is 2.72 and ε₀ is too large to be sure of, and 1/ε∞ − 1/ε₀, as a mean over directions, is 0.225. The longitudinal polar modes that screen most lie between 11 and 54 meV. One mean stands for them only roughly.", "Electrons, at a point near k = (0, 0.2, 0): the conductivity mass is 1.8, and α uses ⟨√m⟩² = 1.9. Summed over the polar modes, α is 7.62, and with a mean phonon of 25 meV the length √(ħ/2mω) is 9.0 Å. The polaron is bound by 228 meV, and its mass is 60. The polaron's binding and mass count as no value, since so strongly coupled a carrier may well trap itself and hop, which a large polaron's model doesn't describe. At Γ the conduction bands are within 0.02 eV of this edge, which a parabola with that conductivity mass wouldn't be, so the electrons' values are rough.", "Holes, at Γ: the conductivity mass is 1.4, and α uses ⟨√m⟩² = 1.6. Summed over the polar modes, α is 7.03, and with a mean phonon of 25 meV the length √(ħ/2mω) is 9.8 Å. The polaron is bound by 204 meV, and its mass is 41. With the band's anisotropy, the coupling is taken to add to the polaron's mass as α = 7.89 would in a round band. By direction and band, the masses run from about 0.79 to 3.2 or more, so one mass stands for them only roughly. The polaron's binding and mass are unsure, since so strongly coupled a carrier may well trap itself and hop, which a large polaron's model doesn't describe. None of these numbers for the holes counts as a value, since in r²SCAN+rVV10 another valley at a point near k = (0.03, 0.5, 0), or a flat stretch of the band, lies within 0.05 eV of their edge, and the model leaves that out.", "The remaining notes are on the crystal's structure and ground state.", "Its volume ends 8% smaller than in the measured structure from which it began, which is beyond the usual error."]}, "run_times": {"this_property": ["r²SCAN+rVV10 finite-difference Γ-point phonons with their ground state (24 atoms, 48 k-points): 79 s on 16 vCPUs (AMD EPYC).", "r²SCAN DFPT permittivity and Born charges with their ground state (24 atoms, 48 k-points, further k-points of its own for the field's response): 7 s on 16 vCPUs (AMD EPYC).", "r²SCAN+rVV10 single point with band energies, 2 runs (24 atoms, 48 k-points): 7 s (bands at 98 k-points) and 10 s (bands at 56 k-points) on 16 vCPUs (AMD EPYC).", "r²SCAN+rVV10 single point with band energies, 2 runs (24 atoms, 48 k-points): 8 s (bands at 14 k-points) and 12 s (bands at 17 k-points) on 4 vCPUs (AMD EPYC).", "Together these used 29 vCPU-minutes."]}}